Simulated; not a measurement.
{"material": "amorphous SiO₂/largely crystalline HfO₂ with an oxide layer of 50% Pb and 50% Ti", "family": "dipole layers between amorphous silica and largely crystalline hafnia", "design": {"dopant": "Ti", "codopant": "Pb", "share": 50}, "added_cations_1e14_per_cm2": {"Pb": 3.63, "Ti": 3.63}, "method": "Learned potentials made this structure. NEP89 quenched the two films, and PET-MAD relaxed them, and then, with every mass set to 25 u, melted the middle of the stack at 5000 K, held it at 3200 K for 4.5 ps, cooled it to 1400 K in 9 ps and then to 100 K, and relaxed it. r²SCAN at 500 eV (PAW, Γ point, dipole correction) then relaxed it for up to 12 steps, towards 0.12 eV/Å. Atoms tagged 0 stayed where the potentials put them, and those tagged 2 moved as one body. The undoped stacks' and crystalline oxides' values were calculated beforehand in the DFT code, with the same PAW files. A threshold shift is the vacuum step of a blank, which is the same stack with a layer of HfO₂, less this stack's.", "check_against_measurements": "This method missed its check: for six elements, differences between mean shifts were 0.32 V off, where 0.25 was allowed and predicting no change gives 0.44. That supports a large change's direction, and not its size. The other quantities are unchecked. No measured shift was compared for Pb. Measured with Ti alone, in other stacks: about +0.25 V for 1 nm of its oxide (Maeng et al., Applied Physics Letters 96, 082905, 2010).", "limits": "There is no silicon channel, gate metal or fixed charge, and the layer was put at the interface by hand. The potentials have no explicit long-range electrostatics. PET-MAD's energies favour large dipoles more than r²SCAN's do, so it probably exaggerates differences between layers. The slab's free faces can set its gap. The melt's height is fixed by an assumed volume for each oxide, which the added thickness mostly repeats.", "note": "This is one small glass. Its step scatters from glass to glass by 0.6 to 1.2 V, depending on the layer, so only the mean of many is a prediction. A state's shares are as the DFT code divides it among the atoms, and another division would give other shares.", "zero_of_the_shifts": "The blank only adds HfO₂ to HfO₂, which should shift nothing, yet its vacuum step lies 0.26 ± 0.05 V from that of the stack with no layer, for an unknown cause. So the zero of these shifts is unsure by about that much, and those from the blank were mostly more negative than the measured ones.", "threshold_shift_of_all_cells_V": {"mean": -0.456, "standard_error": 0.061, "cells": 127, "mean_from_the_stack_with_no_layer": -0.196}, "r2SCAN": {"vacuum_step_hafnia_less_silica_eV": -1.099, "slab_gap_eV": 3.251, "highest_filled_state_shares": {"O": 0.95, "Si": 0.0, "Hf": 0.05, "Ti": 0.0, "Pb": 0.0}, "lowest_empty_state_shares": {"O": 0.2, "Si": 0.01, "Hf": 0.01, "Ti": 0.72, "Pb": 0.06}, "threshold_shift_V": -0.581, "largest_force_left_eV_per_angstrom": 0.072, "dopants": {"Pb": {"effective_coordination_number": 2.92, "oxygen_bond_angstrom": 2.366, "share_of_its_oxygens_on_Si": 0.77, "share_of_its_oxygens_on_Hf": 0.23}, "Ti": {"effective_coordination_number": 4.25, "oxygen_bond_angstrom": 1.852, "share_of_its_oxygens_on_Si": 0.44, "share_of_its_oxygens_on_Hf": 0.56}}, "Si_O_Si_bridges": 39, "oxygens_on_one_Si": 18, "O_O_bonds": 0}, "structure_from_the_learned_potentials": {"cell_angstrom": [10.5, 10.5, 29.0], "elements": "O O Si O O Si O Si Si O O O Si O O O O O O O O O O Si O O O O O Si Si O Si Si O O O O Si O O O O Si Si O Si Si Si O O Si Si O Si O O O Si O O O Si O Si O O Si O O O Si O O Hf O O O Hf O Hf O O O O O O Hf O O Hf O O O O O Hf O Hf O Hf O Hf O Hf Hf O Hf Hf Hf O Hf O O Hf O O Hf O Hf O Hf O O O O O O O O Hf Hf O Hf O O O O Hf O Hf O O O O O O Ti Pb O O O Ti O O Ti O Pb Pb Pb Ti O O O", "tags": "10111001000001111011110001100110010111100010001010000010110100100001101012122121121112211211112112221122221222212121212211221221111211122221121211111111111111111111", "positions_angstrom": [[8.67, 4.163, 10.757], [4.267, 9.809, 8.609], [3.825, 7.293, 13.194], [5.599, 2.338, 18.084], [1.634, 8.611, 15.462], [1.011, 0.326, 6.562], [6.202, 9.382, 6.689], [6.258, 9.122, 12.604], [4.406, 6.244, 7.031], [1.91, 1.123, 5.46], [3.037, 5.492, 7.421], [6.726, 3.792, 5.001], [10.164, 8.204, 6.449], [1.058, 6.456, 9.856], [6.112, 0.248, 12.892], [5.434, 4.852, 16.373], [7.447, 1.706, 11.141], [7.624, 4.59, 7.419], [2.18, 9.697, 10.4], [10.01, 7.058, 14.44], [4.544, 3.149, 13.707], [3.19, 1.456, 9.694], [8.337, 10.475, 7.679], [10.288, 6.881, 8.991], [7.386, 8.302, 8.728], [1.896, 3.765, 9.192], [7.151, 8.84, 11.241], [5.408, 3.419, 7.283], [9.9, 5.67, 7.985], [3.062, 8.143, 16.04], [9.03, 5.757, 14.417], [10.489, 1.35, 7.267], [3.357, 1.663, 5.987], [2.366, 2.698, 10.36], [8.288, 2.269, 6.348], [1.153, 2.073, 11.243], [3.258, 3.627, 11.407], [4.172, 5.742, 12.838], [7.603, 7.657, 10.218], [9.252, 4.658, 5.497], [2.946, 2.609, 7.268], [0.332, 9.541, 5.836], [6.948, 6.247, 10.817], [2.288, 4.052, 7.596], [7.985, 3.82, 6.029], [8.599, 2.178, 8.983], [7.785, 2.902, 10.149], [4.647, 9.438, 7.068], [2.839, 10.42, 9.134], [0.233, 6.815, 5.814], [1.908, 10.267, 7.786], [6.268, 4.406, 8.272], [8.918, 1.454, 7.586], [4.84, 5.424, 5.665], [3.569, 4.193, 12.937], [10.433, 8.205, 8.063], [6.774, 3.888, 12.446], [6.427, 3.647, 9.658], [7.622, 9.087, 7.343], [9.176, 7.247, 10.162], [4.16, 0.255, 6.215], [5.475, 5.844, 8.239], [6.64, 5.958, 16.578], [4.175, 7.852, 6.821], [10.364, 5.351, 6.452], [8.543, 8.26, 6.29], [1.026, 4.237, 6.595], [7.626, 5.055, 11.746], [2.218, 7.542, 12.906], [4.233, 2.712, 5.071], [4.746, 8.402, 12.396], [5.255, 3.833, 5.686], [6.076, 7.754, 20.101], [6.739, 0.74, 23.939], [6.67, 2.51, 19.802], [6.742, 4.239, 23.948], [1.488, 0.738, 23.939], [3.318, 8.466, 19.699], [2.784, 9.48, 23.57], [2.14, 4.349, 13.712], [6.513, 5.687, 19.8], [9.509, 2.487, 22.18], [8.635, 3.434, 17.007], [0.122, 2.357, 18.348], [4.547, 1.082, 16.066], [9.181, 7.739, 23.991], [6.787, 5.986, 21.987], [4.426, 0.688, 17.982], [8.004, 4.083, 19.764], [6.784, 9.489, 21.982], [3.244, 4.864, 17.568], [0.382, 0.689, 20.333], [5.759, 9.691, 18.332], [8.569, 9.018, 18.841], [6.788, 2.496, 21.985], [0.473, 9.761, 13.064], [9.597, 4.327, 18.485], [1.536, 5.984, 21.987], [2.786, 2.483, 23.573], [6.74, 7.74, 23.94], [9.704, 0.569, 18.352], [6.017, 7.463, 16.72], [8.036, 9.486, 23.565], [4.256, 9.482, 22.18], [0.122, 0.737, 22.465], [8.036, 2.485, 23.569], [9.006, 0.635, 16.521], [8.036, 5.986, 23.572], [2.785, 5.981, 23.574], [0.121, 7.736, 22.466], [3.929, 7.733, 23.997], [5.129, 2.916, 15.629], [3.934, 4.232, 23.999], [8.067, 0.975, 19.484], [5.37, 7.734, 22.469], [0.35, 7.98, 20.322], [4.258, 5.984, 22.186], [9.05, 2.34, 15.435], [1.488, 7.733, 23.942], [0.125, 4.237, 22.47], [5.611, 0.753, 20.349], [1.779, 9.608, 19.914], [9.181, 0.734, 23.99], [9.508, 9.488, 22.174], [1.218, 4.726, 16.983], [3.929, 0.728, 23.992], [1.538, 2.493, 21.986], [6.956, 2.401, 14.892], [0.244, 4.082, 20.255], [7.395, 5.744, 18.001], [6.968, 9.702, 19.914], [5.375, 4.236, 22.473], [3.192, 3.536, 16.067], [1.499, 2.558, 19.843], [2.759, 0.802, 19.153], [4.261, 2.486, 22.186], [1.534, 9.484, 21.983], [9.184, 4.234, 23.993], [5.37, 0.734, 22.467], [0.6, 9.462, 18.189], [4.626, 7.864, 18.383], [1.492, 4.236, 23.947], [9.953, 6.291, 18.202], [9.509, 5.986, 22.183], [3.984, 7.674, 14.775], [7.724, 5.884, 15.36], [3.73, 9.27, 16.987], [10.066, 7.952, 18.736], [0.598, 5.108, 11.476], [5.509, 4.088, 20.408], [3.059, 6.917, 17.124], [4.746, 5.895, 18.774], [1.329, 3.83, 15.376], [2.896, 3.669, 19.05], [8.746, 1.65, 13.363], [6.976, 1.992, 12.979], [0.598, 2.24, 15.365], [6.753, 9.486, 15.745], [2.619, 0.094, 12.312], [9.757, 0.578, 11.531], [0.808, 8.227, 13.906], [8.602, 5.758, 12.829], [9.868, 4.394, 14.722], [6.972, 8.438, 13.855]]}, "structure_after_r2SCAN": {"cell_angstrom": [10.5, 10.5, 29.0], "elements": "O O Si O O Si O Si Si O O O Si O O O O O O O O O O Si O O O O O Si Si O Si Si O O O O Si O O O O Si Si O Si Si Si O O Si Si O Si O O O Si O O O Si O Si O O Si O O O Si O O Hf O O O Hf O Hf O O O O O O Hf O O Hf O O O O O Hf O Hf O Hf O Hf O Hf Hf O Hf Hf Hf O Hf O O Hf O O Hf O Hf O Hf O O O O O O O O Hf Hf O Hf O O O O Hf O Hf O O O O O O Ti Pb O O O Ti O O Ti O Pb Pb Pb Ti O O O", "tags": "10111001000001111011110001100110010111100010001010000010110100100001101012122121121112211211112112221122221222212121212211221221111211122221121211111111111111111111", "positions_angstrom": [[8.706, 4.202, 10.687], [4.267, 9.809, 8.609], [3.955, 7.319, 13.107], [5.835, 2.356, 17.96], [1.837, 8.678, 15.372], [1.011, 0.326, 6.562], [6.202, 9.382, 6.689], [6.369, 9.157, 12.584], [4.406, 6.244, 7.031], [1.91, 1.123, 5.46], [3.037, 5.492, 7.421], [6.726, 3.792, 5.001], [10.164, 8.204, 6.449], [1.066, 6.459, 9.843], [6.246, 0.268, 12.929], [5.664, 4.893, 16.282], [7.489, 1.738, 11.14], [7.624, 4.59, 7.419], [2.186, 9.76, 10.416], [10.186, 7.129, 14.335], [4.687, 3.203, 13.641], [3.246, 1.469, 9.654], [8.337, 10.475, 7.679], [10.288, 6.881, 8.991], [7.386, 8.302, 8.728], [1.922, 3.768, 9.193], [7.243, 8.901, 11.215], [5.408, 3.419, 7.283], [9.9, 5.67, 7.985], [3.252, 8.172, 15.954], [9.223, 5.817, 14.316], [10.489, 1.35, 7.267], [3.357, 1.663, 5.987], [2.458, 2.715, 10.343], [8.288, 2.269, 6.348], [1.265, 2.108, 11.264], [3.401, 3.631, 11.343], [4.31, 5.783, 12.709], [7.636, 7.684, 10.216], [9.252, 4.658, 5.497], [2.946, 2.609, 7.268], [0.332, 9.541, 5.836], [6.982, 6.287, 10.836], [2.288, 4.052, 7.596], [7.985, 3.82, 6.029], [8.599, 2.178, 8.983], [7.803, 2.93, 10.142], [4.647, 9.438, 7.068], [2.848, 10.435, 9.128], [0.233, 6.815, 5.814], [1.908, 10.267, 7.786], [6.268, 4.406, 8.272], [8.918, 1.454, 7.586], [4.84, 5.424, 5.665], [3.716, 4.236, 12.855], [10.433, 8.205, 8.063], [6.92, 3.939, 12.472], [6.431, 3.656, 9.661], [7.622, 9.087, 7.343], [9.196, 7.26, 10.155], [4.16, 0.255, 6.215], [5.475, 5.844, 8.239], [6.844, 6.014, 16.47], [4.175, 7.852, 6.821], [10.364, 5.351, 6.452], [8.543, 8.26, 6.29], [1.026, 4.237, 6.595], [7.721, 5.104, 11.723], [2.359, 7.618, 12.827], [4.233, 2.712, 5.071], [4.855, 8.466, 12.342], [5.255, 3.833, 5.686], [6.315, 7.788, 19.978], [6.996, 0.758, 23.825], [6.912, 2.548, 19.681], [6.999, 4.258, 23.835], [1.744, 0.756, 23.826], [3.585, 8.569, 19.582], [3.04, 9.499, 23.457], [2.284, 4.418, 13.615], [6.741, 5.712, 19.681], [9.766, 2.506, 22.066], [8.896, 3.504, 16.89], [0.358, 2.366, 18.246], [4.595, 1.184, 16.006], [9.437, 7.758, 23.878], [7.044, 6.005, 21.874], [4.629, 0.724, 17.902], [8.241, 4.112, 19.599], [7.04, 9.508, 21.868], [3.411, 4.926, 17.527], [0.607, 0.706, 20.223], [6.004, 9.737, 18.204], [8.801, 9.061, 18.746], [7.045, 2.514, 21.872], [0.636, 9.867, 13.021], [9.896, 4.369, 18.354], [1.792, 6.002, 21.874], [3.042, 2.502, 23.459], [6.996, 7.759, 23.827], [9.93, 0.594, 18.261], [6.197, 7.512, 16.591], [8.292, 9.505, 23.452], [4.512, 9.501, 22.066], [0.378, 0.756, 22.352], [8.293, 2.504, 23.456], [9.212, 0.686, 16.433], [8.293, 6.005, 23.459], [3.041, 6.0, 23.461], [0.378, 7.755, 22.353], [4.186, 7.752, 23.884], [5.281, 2.978, 15.574], [4.19, 4.25, 23.886], [8.298, 1.006, 19.379], [5.627, 7.752, 22.356], [0.599, 8.002, 20.203], [4.515, 6.002, 22.073], [9.246, 2.372, 15.348], [1.744, 7.752, 23.829], [0.381, 4.255, 22.356], [5.84, 0.786, 20.233], [2.0, 9.634, 19.805], [9.437, 0.752, 23.877], [9.764, 9.506, 22.06], [1.354, 4.725, 16.979], [4.185, 0.747, 23.879], [1.795, 2.512, 21.872], [7.12, 2.421, 14.87], [0.5, 4.112, 20.138], [7.598, 5.842, 17.892], [7.19, 9.74, 19.798], [5.632, 4.254, 22.36], [3.367, 3.699, 15.965], [1.731, 2.565, 19.742], [2.966, 0.835, 19.056], [4.517, 2.505, 22.072], [1.791, 9.503, 21.87], [9.44, 4.253, 23.88], [5.626, 0.752, 22.354], [0.832, 9.493, 18.073], [4.867, 7.902, 18.275], [1.748, 4.255, 23.834], [10.156, 6.352, 18.068], [9.765, 6.005, 22.07], [4.132, 7.622, 14.696], [7.93, 5.946, 15.26], [3.991, 9.296, 16.848], [10.29, 7.997, 18.624], [0.662, 5.062, 11.445], [5.754, 4.109, 20.293], [3.209, 6.976, 17.067], [4.948, 5.933, 18.682], [1.494, 3.907, 15.306], [3.149, 3.654, 18.951], [8.902, 1.703, 13.294], [7.113, 2.019, 12.976], [0.802, 2.306, 15.271], [6.922, 9.54, 15.655], [2.771, 0.163, 12.308], [9.912, 0.605, 11.467], [0.973, 8.315, 13.832], [8.778, 5.805, 12.731], [10.079, 4.467, 14.608], [7.079, 8.418, 13.803]]}, "run_times": ["melt and quench of 2 cells with the learned potential PET-MAD, 64 runs (164 atoms): 3,334 to 6,077 s each on 4 vCPUs (AMD EPYC).", "r²SCAN relaxation, 127 runs (164 atoms): 115 to 1,108 s each on 16 vCPUs (AMD EPYC, Intel Xeon).", "HSE06 single point, 4 runs (164 atoms): 477 to 693 s each on 16 vCPUs (AMD EPYC)."]}